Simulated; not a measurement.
{"formula": "CuN3", "space_group": "I4_1/amd", "property": "the electronic and static permittivities, Born charges and optical vibrations at Γ", "method": {"name": "the dielectric response, starting from the crystal as relaxed in HSEsol", "program": "our DFT code", "run_in": "HSEsol", "as_run": ["Our DFT code calculated the response to a field and the vibrations at Γ by perturbation theory in HSEsol, for the relaxed crystal. The force constants come from a coarser k-mesh than usual, and are corrected by the change that r²SCAN shows between the two."], "by_quantity": ["birefringence: HSEsol, of the electrons alone, at long wavelengths; in size", "refractive index: HSEsol, of the electrons alone, at long wavelengths"], "in_general": "Perturbation theory gives the electronic permittivity and, except in most magnets, the Born charges. Where it can't take the ground state's functional, another stands in. Harmonic vibrations give the ions' part. Against measurements, r²SCAN's electronic permittivity was typically 5% off (HSE06's 2%), at worst 31% high or 66% low, and the top frequency 3%. Across 120 crystals, r²SCAN's static permittivity was typically 4% off below 20, and 21% above. Our DFT code gives the electrons' response and force constants. A repeat uses VASP. Our own scripts take slopes where runs give only forces or Berry phases, impose symmetry and sum rules, find the modes, and apply Gonze and Lee's formulas."}, "notes": ["Our DFT code calculated the response to a field and the vibrations at Γ by perturbation theory in HSEsol, for the relaxed crystal. The force constants come from a coarser k-mesh than usual, and are corrected by the change that r²SCAN shows between the two."], "caution": "Some of these results are doubtful; see the notes after them.", "structure": {"origin_choice": 2, "cell": {"a": 8.889, "c": 5.846}, "sites": [["Cu", "8c", 0, 0, 0], ["N", "8d", 0, 0, 0.5], ["N", "16h", 0, 0.0295, 0.6924]], "relaxed_in": "HSEsol", "starting_structure": "a measured one from the Crystallography Open Database"}, "values": {"electronic_permittivity": 3.8, "static_permittivity": null, "refractive_index": 1.949, "birefringence": 0.887, "lowest_optical_vibration_at_Γ_in_cm⁻¹": -27, "highest_vibration_at_Γ_without_the_longitudinal_shift_in_cm⁻¹": 2327, "highest_vibration_at_Γ_with_the_longitudinal_shift_in_cm⁻¹": 2438}, "notes_on_the_results": {"notes": ["Electronic permittivity ε∞, with the ions held: 2.59 in the plane of a and b and 6.23 along c, with a mean of 3.80. Well below the gap and above the vibrations, the mean gives a refractive index of 1.949, and the birefringence is 0.887, with the higher index for a field along c.", "Born charges in e, as means over directions: Cu +0.87 (principal values +0.42, +0.92 and +1.29), N1 +2.01 (principal values 0.00, +0.06 and +5.96), N2 −1.44 (principal values −3.44, −0.49 and −0.38).", "The static permittivity is too unsure to count as a result. A polar vibration, at 10i cm⁻¹, is too near zero to tell whether the crystal would distort, since for such a vibration a real frequency under 20 cm⁻¹ can't be told from an imaginary one. From the electrons and the real vibrations alone, the static permittivity would be 15.5 in the plane of a and b and 22.9 along c, with a mean of 18.0.", "Optical vibrations at Γ, without the longitudinal shift, run from 27i to 2327 cm⁻¹, and number 45. Other imaginary ones lie at 10i cm⁻¹. The lowest one's kinetic energy is 84% N and 16% Cu, and the highest one's 100% N. With the field that a long polar wave brings, the highest frequency in any direction is 2438 cm⁻¹.", "By site, the lowest vibration's kinetic energy is 59% N2, 25% N1 and 16% Cu."], "on_the_method": {"caveats": ["Other imaginary ones lie at 10i cm⁻¹.", "The static permittivity is too unsure to count as a result. A polar vibration, at 10i cm⁻¹, is too near zero to tell whether the crystal would distort, since for such a vibration a real frequency under 20 cm⁻¹ can't be told from an imaginary one."]}}, "run_times": {"this_calculation": ["Our DFT code, HSEsol DFPT Γ-point phonons with their ground state (16 atoms, 3×3×3 k-mesh): 13 min on 16 vCPUs (AMD EPYC).", "Our DFT code, r²SCAN DFPT Γ-point phonons with their ground state, 2 runs (16 atoms): 54 s (3×3×3 k-mesh) and 1.9 min (81 k-points) on 16 vCPUs (AMD EPYC).", "Our DFT code, HSEsol single point (16 atoms, 3×3×3 k-mesh): 25 s on 16 vCPUs (AMD EPYC).", "Our DFT code, HSEsol DFPT permittivity and Born charges with their ground state (16 atoms, 3×3×3 k-mesh, 6×6×6 k-mesh for the field's response in a reduced basis, 3×3×3 k-mesh for the exact exchange in that response): 11 min on 32 vCPUs (AMD EPYC).", "Together these used 10 vCPU-hours."]}}